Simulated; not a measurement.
{"formula": "TbMo2SbO9", "space_group": "C2/c", "property": "electric field gradients and quadrupole couplings", "method": {"name": "r²SCAN", "program": "our DFT code", "known_error": "In our tests on 74 crystals, 83 quadrupole couplings of various elements lay typically 10% from the measured ones, and within 25% four times in five, though small ones can be far off."}, "notes": ["The gradients are for atoms at rest. Vzz is the tensor's principal value of largest size. A coupling is the size of eQVzz/h, for the isotope's tabulated quadrupole moment Q (Stone, IAEA, INDC(NDS)-0833, 2021). A site's number counts its element's sites in the structure's order.", "Spin–orbit coupling is left out, which can move the gradients at and beside Sb. In our tests it moved some heavy elements' by next to nothing, and Bi's in Bi₂Se₃ by over half.", "Any hyperfine field from the 4f moments of Tb is left out.", "The remaining notes are on the crystal's structure and ground state.", "Tb is calculated as trivalent, with its 4f electrons held in the core, so their moment and levels are left out. Its PAW file is pslibrary's, regenerated with an added f projector that was set by agreement with VASP.", "Tb's filled 4f level can really lie above the anions' bands, and narrow the gap greatly.", "The gap in r²SCAN is usually too narrow, unless a real 4f level lies inside it.", "The ground state's values with spin–orbit coupling are our DFT code's without it, plus the changes that VASP finds in r²SCAN, since our DFT code can't add it with our PAW files that hold 4f electrons in the core."], "caution": "Some of these results are doubtful; see the notes after them.", "structure": {"cell": {"a": 12.929, "b": 14.146, "c": 10.74, "beta": 123.87}, "sites": [["Tb", "4e", 0, 0.1256, 0.25], ["Tb", "4e", 0, 0.6715, 0.25], ["Mo", "8f", 0.1534, 0.1064, 0.0268], ["Mo", "8f", 0.2464, 0.1881, 0.6959], ["Sb", "8f", 0.1351, 0.4826, 0.5348], ["O", "8f", 0.0183, 0.4419, 0.601], ["O", "8f", 0.0805, 0.0147, 0.899], ["O", "8f", 0.0835, 0.2137, 0.935], ["O", "8f", 0.1183, 0.2623, 0.2735], ["O", "8f", 0.135, 0.0878, 0.176], ["O", "8f", 0.1403, 0.1646, 0.5055], ["O", "8f", 0.1788, 0.2689, 0.7547], ["O", "8f", 0.1877, 0.4085, 0.9234], ["O", "8f", 0.2124, 0.4225, 0.2007]], "relaxed_in": "r²SCAN", "starting_structure": "a calculated one from the Materials Project"}, "values": {"sites": {"Tb1": {"Vzz_1e21_V_per_m2": null}, "Tb2": {"Vzz_1e21_V_per_m2": null}, "Mo1": {"Vzz_1e21_V_per_m2": 8.58, "asymmetry": 0.27, "isotope": "95Mo", "quadrupole_coupling_size_MHz": 4.56, "highest_NQR_line_MHz": 1.35}, "Mo2": {"Vzz_1e21_V_per_m2": 1.68, "asymmetry": 0.39, "isotope": "95Mo", "quadrupole_coupling_size_MHz": 0.892, "highest_NQR_line_MHz": 0.26}, "Sb": {"Vzz_1e21_V_per_m2": -39.9, "asymmetry": 0.05, "Vzz_axis": "at 38° to its shortest bond (to O)", "isotope": "121Sb", "quadrupole_coupling_size_MHz": 524, "highest_NQR_line_MHz": 157}, "O1": {"Vzz_1e21_V_per_m2": 6.45, "asymmetry": 0.89, "isotope": "17O", "quadrupole_coupling_size_MHz": 3.99, "highest_NQR_line_MHz": 1.08}, "O2": {"Vzz_1e21_V_per_m2": -2.36, "asymmetry": 1.0, "isotope": "17O", "quadrupole_coupling_size_MHz": 1.46, "highest_NQR_line_MHz": 0.387}, "O3": {"Vzz_1e21_V_per_m2": 2.55, "asymmetry": 0.27, "isotope": "17O", "quadrupole_coupling_size_MHz": 1.58, "highest_NQR_line_MHz": 0.467}, "O4": {"Vzz_1e21_V_per_m2": -2.42, "asymmetry": 0.75, "isotope": "17O", "quadrupole_coupling_size_MHz": 1.5, "highest_NQR_line_MHz": 0.413}, "O5": {"Vzz_1e21_V_per_m2": -3.16, "asymmetry": 0.82, "isotope": "17O", "quadrupole_coupling_size_MHz": 1.96, "highest_NQR_line_MHz": 0.533}, "O6": {"Vzz_1e21_V_per_m2": 2.44, "asymmetry": 0.54, "isotope": "17O", "quadrupole_coupling_size_MHz": 1.51, "highest_NQR_line_MHz": 0.431}, "O7": {"Vzz_1e21_V_per_m2": 1.81, "asymmetry": 0.79, "isotope": "17O", "quadrupole_coupling_size_MHz": 1.12, "highest_NQR_line_MHz": 0.306}, "O8": {"Vzz_1e21_V_per_m2": 3.84, "asymmetry": 0.54, "isotope": "17O", "quadrupole_coupling_size_MHz": 2.38, "highest_NQR_line_MHz": 0.678}, "O9": {"Vzz_1e21_V_per_m2": 8.72, "asymmetry": 0.1, "isotope": "17O", "quadrupole_coupling_size_MHz": 5.4, "highest_NQR_line_MHz": 1.62}}}, "ground_state": {"method": "r²SCAN", "program": "our DFT code", "energy_above_hull_meV_per_atom": 0, "magnetic_order_without_4f_moments": "none"}, "notes_on_the_results": {"notes": ["In 10²¹ V/m², Vzz comes out as +6.49 (asymmetry 0.36) at Tb1 and +5.26 (asymmetry 0.07) at Tb2. That isn't given as a value, since the 4f electrons are frozen as a round shell, which leaves out their own gradient.", "Among the atoms of Sb, Vzz lies along 2 different directions.", "By Löwdin's projections, Sb's p orbital along the axis of Vzz holds 0.84 electrons, and the two across it 0.49 each on average. These counts move charge from anions to cations, so they compare only between sites with like neighbours, and to about 0.03 electron. In our tests such counts followed large changes of a gradient, but not always those of about 10%.", "Where the asymmetry is near 1, Vzz's sign and axis say little."]}, "run_times": {"this_property": ["Our DFT code, r²SCAN single point with electric field gradients (52 atoms, 48 k-points): 44 s on 16 vCPUs (AMD EPYC).", "Our DFT code, r²SCAN single point (52 atoms, 48 k-points): 64 s on 16 vCPUs (Intel Xeon).", "Together these used 29 vCPU-minutes."]}}